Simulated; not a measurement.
{"formula": "SnGeO4", "space_group": "Cmmm", "property": "large polarons", "method": {"name": "r²SCAN, by Fröhlich's model and Feynman's solution of it, from the band masses, the Born charges and the vibrations at Γ", "program": "dft", "known_error": "In our tests on six simple semiconductors and halides, the electrons' coupling lay within 20% of the value that follows from measurements in five (listed by Devreese, arXiv:cond-mat/0004497) and was half of it in CuCl (whose measured phonon we took from memory), and holes, edges of d or f bands and compounds of Pb, Bi or Po weren't tested."}, "notes": ["Spin–orbit coupling is left out. Where an edge is made of the levels of Sn, other than s levels, it can change that carrier's mass severalfold, and the other values change with the mass.", "Masses are in electron masses, at the polar phonons' energy from each band edge, and α is the Fröhlich coupling. The model leaves out short-range forces, which can trap a carrier whatever its α.", "The remaining notes are on the crystal's structure and ground state.", "The gap of an oxide of Zn, Cd, In or tetravalent Sn in r²SCAN is often half the real one."], "caution": "Some of these results are doubtful; see the notes after them.", "structure": {"cell": {"a": 6.428, "b": 6.544, "c": 3.043}, "sites": [["Sn", "2a", 0, 0, 0], ["Ge", "2c", 0.5, 0, 0.5], ["O", "4h", 0.2084, 0, 0.5], ["O", "4i", 0, 0.3166, 0]], "relaxed_in": "r²SCAN", "starting_structure": "a calculated one from the Open Quantum Materials Database"}, "values": {"electron_frohlich_coupling": 1.04, "electron_polaron_binding_meV": 81, "electron_polaron_mass_m_e": 0.27, "hole_frohlich_coupling": 2.62, "hole_polaron_binding_meV": 210, "hole_polaron_mass_m_e": 2.5, "mean_longitudinal_polar_phonon_meV": 77}, "ground_state": {"method": "r²SCAN", "program": "dft", "energy_above_hull_meV_per_atom": 51, "magnetic_order": "none"}, "notes_on_the_results": {"notes": ["ε∞ is 4.14 and ε₀ is 12.5, and 1/ε∞ − 1/ε₀, as a mean over directions, is 0.161. The longitudinal polar modes that screen most lie between 46 and 99 meV.", "Electrons, at Γ: the conductivity mass is 0.23, and α uses ⟨√m⟩² = 0.23. Summed over the polar modes, α is 1.04, and with a mean phonon of 77 meV the length √(ħ/2mω) is 14.7 Å. The polaron is bound by 81.4 meV, and its mass is 0.27.", "Holes, at Γ: the conductivity mass is 1.5, and α uses ⟨√m⟩² = 1.5. Summed over the polar modes, α is 2.62, and with a mean phonon of 77 meV the length √(ħ/2mω) is 5.8 Å. That is only a few atomic spacings, so the model's values are rough, and the carrier may well trap itself and hop. The polaron is bound by 210 meV, and its mass is 2.5.", "The remaining notes are on the crystal's structure and ground state.", "The crystal's relaxation began in space group P2/m with 6 atoms in the primitive cell, and ended within 0.03 Å of the higher symmetry of space group Cmmm."]}, "run_times": {"this_property": ["r²SCAN DFPT Γ-point phonons, permittivity and Born charges with their ground state (6 atoms, 216 k-points, further k-points of its own for the field's response): 22 s on 16 vCPUs (AMD EPYC).", "r²SCAN single point with band energies (6 atoms, 128 k-points, bands at 105 k-points): 8 s on 4 vCPUs (AMD EPYC).", "Together these used 6.4 vCPU-minutes."]}}